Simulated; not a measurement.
{"material": "amorphous Hf₇₄Ta₂₆ oxide", "family": "amorphous high-κ oxides", "design": {"base": "Hf", "second": "Ta", "second_percent": 26, "third": null, "third_percent": 0, "fourth": null, "fourth_percent": 0, "nitrogen": 0}, "nominal_atomic_percent": {"Hf": 23.64, "O": 68.05, "Ta": 8.31}, "method": "One cell of this glass, which learned potentials quenched from the melt and DFT then relaxed. One cell's values scatter about the glass's. Springs kept the hot anions from pairing. So fast a quench leaves more disorder than a real glass has, and the composition may really crystallise or unmix. VASP then calculated the cells in r²SCAN+rVV10 at one k-point, without spin. A cell counts as relaxed if no force is over 0.15 eV/Å. A learned potential proposes how the ions follow a strain or a field, and directions in which it slides are pinned. That can leave one cell's modulus a fifth too high. The moduli are Voigt's averages, an upper bound. Neighbours are counted within 1.32 times the cation's usual distance to its three nearest anions, and their means are over the cations. The mean bond length averages each kind of bond's median. The formation energy is from the elements' crystals and molecules, whose runs had their own cutoff and k-meshes, with no correction. The electrons' responses are plain r²SCAN's. The spectrum is of independent electrons on a finer mesh, with the empty bands raised by HSE06's shift. Tauc's line is fitted where α is 30,000 to 200,000 per cm, and no gap is given where it ends well below the cells' lowest transitions. The index is at 633 nm, from ε∞ in a finite field, with that spectrum's dispersion.", "check_against_measurements": {"summary": "Against measurements on dense films and bulk glasses of oxides and oxynitrides, this method's mean error, and its root-mean-square error in a change, were: density 1% low and 5% (45 cases); Young's modulus 18% low and 21% (29 cases); index 1% high and 3% (34 cases); dielectric constant κ 3% low and 37% (76 cases); Tauc gap 13% low and 23% (31 cases, and 1 with no value). Over amorphous materials of all sorts, they were 1% high and 2% for 50 bond lengths, and 1% high and 13% for 53 coordination numbers. No formation energy or thermal conductivity was compared.", "properties": {"density": {"bar": "met", "least_change_taken_as_resolved": "12%"}, "Young's modulus": {"bar": "missed, with an error in a change of 21% (23% among films), against a bar of 11% and 64% for predicting no change", "least_change_taken_as_resolved": "26%"}, "refractive index": {"bar": "missed, with an error in a change of 4.1% among films, against a bar of 3.5% and 19% for predicting no change", "least_change_taken_as_resolved": "7%"}, "dielectric constant κ": {"bar": "missed, with an error in a change of 37% (45% among films), against a bar of 15% and 90% for predicting no change", "least_change_taken_as_resolved": "57%"}, "Tauc gap": {"bar": "missed, with an error in a change of 23%, against a bar of 9% and 39% for predicting no change", "least_change_taken_as_resolved": "26%"}, "mean bond length": {"bar": "missed, with an error in a change of 2.7% among films, against a bar of 2% and 22% for predicting no change", "least_change_taken_as_resolved": "4%"}, "mean coordination number": {"bar": "missed, with an error in a change of 13% (15% among films), against a bar of 10% and 69% for predicting no change", "least_change_taken_as_resolved": "17%"}}}, "atoms_in_the_cell": {"Hf": 23, "O": 66, "Ta": 8}, "density_g_per_cm3": 9.058, "youngs_modulus_gpa": 129.062, "mean_coordination": 6.355, "mean_bond_length_angstrom": 2.081, "formation_energy_ev_per_atom": -3.527, "bulk_modulus_gpa": 94.936, "shear_modulus_gpa": 50.675, "failures": [], "structure_from_the_learned_potential": {"cubic_cell_side_angstrom": 10.71, "positions_angstrom": {"Hf": [[7.731, 0.269, 1.904], [2.442, 6.899, 0.947], [1.26, 5.613, 3.773], [10.689, 9.895, 1.435], [8.005, 4.368, 10.063], [5.864, 6.274, 1.648], [0.666, 3.091, 1.132], [1.618, 0.97, 3.594], [2.694, 3.431, 5.827], [10.453, 7.739, 6.586], [7.891, 6.417, 4.294], [0.635, 0.393, 6.597], [6.777, 3.365, 2.804], [1.824, 9.286, 9.222], [3.875, 10.449, 0.976], [4.293, 0.442, 7.822], [5.276, 4.282, 8.024], [9.719, 3.288, 4.319], [8.009, 8.443, 9.987], [7.916, 2.129, 7.22], [4.648, 5.853, 4.679], [6.234, 1.428, 10.113], [4.664, 7.606, 9.598]], "O": [[8.36, 6.946, 2.395], [9.377, 0.95, 0.842], [9.668, 4.218, 0.778], [9.258, 10.183, 3.171], [6.384, 7.535, 0.085], [9.931, 9.694, 5.769], [9.709, 0.872, 7.733], [7.75, 0.775, 5.809], [7.133, 4.813, 1.186], [6.316, 6.198, 5.905], [6.619, 10.473, 3.602], [6.014, 7.02, 3.512], [2.964, 4.698, 4.197], [1.322, 9.68, 2.985], [4.174, 1.044, 10.009], [2.43, 3.039, 0.179], [4.568, 6.064, 8.471], [6.386, 8.215, 8.384], [8.499, 2.151, 3.237], [0.369, 2.026, 9.849], [0.803, 3.242, 3.166], [8.589, 9.248, 1.018], [8.902, 7.96, 8.098], [0.84, 4.454, 5.514], [0.531, 6.19, 7.485], [9.568, 4.372, 8.76], [4.176, 5.993, 0.562], [3.883, 9.345, 8.723], [1.716, 4.239, 8.655], [0.278, 7.714, 1.278], [8.927, 6.369, 6.084], [8.181, 2.317, 9.383], [1.138, 5.337, 1.568], [2.335, 7.437, 9.721], [2.011, 10.201, 5.315], [9.955, 5.38, 3.441], [0.846, 7.381, 4.86], [2.145, 0.532, 8.254], [3.767, 2.604, 7.839], [3.935, 8.464, 0.828], [3.092, 1.806, 4.85], [4.049, 9.459, 3.548], [5.659, 2.191, 3.965], [7.792, 10.525, 9.62], [0.121, 1.432, 4.89], [6.668, 3.521, 6.882], [2.571, 7.106, 2.963], [7.642, 8.374, 5.337], [3.58, 0.94, 2.568], [5.26, 4.746, 2.968], [9.392, 3.304, 6.339], [10.457, 9.789, 9.913], [7.195, 5.56, 8.529], [1.19, 2.488, 7.132], [0.886, 9.134, 7.491], [4.759, 0.053, 5.94], [4.269, 4.555, 6.236], [3.586, 7.424, 5.362], [5.931, 10.562, 0.83], [7.799, 4.421, 4.195], [1.939, 10.095, 0.343], [6.939, 2.089, 1.209], [6.13, 1.091, 8.094], [5.997, 3.483, 9.756], [8.904, 6.51, 10.502], [0.814, 1.152, 1.793]], "Ta": [[2.173, 2.456, 9.119], [8.315, 10.031, 4.828], [9.512, 0.744, 9.648], [9.801, 6.174, 1.426], [4.847, 0.542, 4.141], [0.143, 4.367, 7.469], [7.365, 6.97, 7.302], [2.555, 8.608, 4.32]]}}, "structure_relaxed_by_dft": {"cubic_cell_side_angstrom": 10.661, "positions_angstrom": {"Hf": [[7.688, 0.247, 1.864], [2.486, 6.791, 0.93], [1.259, 5.526, 3.723], [10.64, 9.853, 1.434], [7.951, 4.355, 10.007], [5.923, 6.321, 1.666], [0.637, 3.075, 1.121], [1.63, 0.955, 3.61], [2.667, 3.409, 5.857], [10.41, 7.687, 6.536], [7.842, 6.356, 4.269], [0.607, 0.375, 6.592], [6.772, 3.352, 2.753], [1.818, 9.234, 9.186], [3.801, 10.367, 1.083], [4.26, 0.416, 7.72], [5.266, 4.289, 7.944], [9.663, 3.233, 4.339], [8.012, 8.426, 9.914], [7.844, 2.103, 7.189], [4.594, 5.852, 4.648], [6.116, 1.436, 10.073], [4.662, 7.595, 9.556]], "O": [[8.14, 6.84, 2.3], [9.374, 0.954, 0.876], [9.588, 4.217, 0.821], [9.227, 10.121, 3.154], [6.369, 7.582, 0.09], [9.89, 9.624, 5.722], [9.623, 0.818, 7.702], [7.731, 0.781, 5.749], [7.054, 4.763, 1.135], [6.301, 6.087, 5.846], [6.6, 10.388, 3.568], [5.946, 7.064, 3.536], [2.959, 4.621, 4.182], [1.326, 9.634, 2.971], [4.054, 1.08, 9.959], [2.407, 3.088, 0.195], [4.618, 6.096, 8.378], [6.393, 8.219, 8.346], [8.462, 2.104, 3.215], [0.382, 2.022, 9.808], [0.74, 3.317, 3.162], [8.573, 9.183, 1.032], [8.871, 7.913, 8.038], [0.807, 4.421, 5.488], [0.565, 6.177, 7.47], [9.608, 4.361, 8.817], [4.239, 5.97, 0.534], [3.869, 9.307, 8.679], [1.835, 4.208, 8.529], [0.28, 7.674, 1.295], [8.895, 6.32, 6.049], [8.138, 2.326, 9.318], [1.125, 5.29, 1.539], [2.347, 7.388, 9.68], [2.006, 10.135, 5.302], [9.879, 5.519, 3.422], [0.914, 7.353, 4.829], [2.13, 0.502, 8.207], [3.773, 2.554, 7.744], [3.893, 8.404, 0.835], [3.098, 1.762, 4.918], [3.996, 9.475, 3.365], [5.652, 2.172, 3.908], [7.715, 10.52, 9.698], [0.116, 1.438, 4.885], [6.58, 3.452, 6.767], [2.64, 7.001, 2.965], [7.59, 8.305, 5.358], [3.524, 1.048, 2.582], [5.303, 4.767, 2.993], [9.338, 3.293, 6.369], [10.37, 9.735, 9.858], [7.183, 5.498, 8.443], [1.157, 2.44, 7.137], [0.858, 9.077, 7.475], [4.789, 10.617, 5.877], [4.171, 4.615, 6.248], [3.644, 7.5, 5.374], [5.81, 10.555, 0.881], [7.818, 4.362, 4.17], [1.891, 10.058, 0.349], [6.954, 2.081, 1.156], [6.097, 1.029, 8.067], [5.932, 3.463, 9.681], [8.84, 6.488, 10.436], [0.827, 1.174, 1.825]], "Ta": [[2.226, 2.415, 9.097], [8.258, 9.963, 4.789], [9.458, 0.78, 9.624], [9.733, 6.157, 1.423], [4.823, 0.538, 4.102], [0.163, 4.347, 7.46], [7.309, 6.957, 7.233], [2.54, 8.549, 4.293]]}}, "run_times": ["melt and quench on the learned potential PET-MAD-S 1.6 (with VASP's single points, to correct its pressure), 6 runs (97 to 100 atoms): 5,917 to 8,952 s each on 4 vCPUs (AMD EPYC).", "r²SCAN+rVV10 relaxation in VASP, 6 runs (97 to 100 atoms): 702 to 1,404 s each on 16 vCPUs (AMD EPYC).", "r²SCAN response to a field in VASP, 4 runs (97 to 100 atoms): 1,776 to 2,382 s each on 16 vCPUs (AMD EPYC).", "r²SCAN+rVV10 force constants in VASP, 4 runs (97 to 100 atoms): 488 to 870 s each on 16 vCPUs (AMD EPYC, Intel Xeon).", "r²SCAN+rVV10 elastic constants in VASP, with no result: 1,499 s on 16 vCPUs (AMD EPYC).", "HSE06 levels in VASP, 4 runs (97 to 100 atoms): 147 to 375 s each on 16 vCPUs (AMD EPYC, Intel Xeon).", "r²SCAN optical spectrum in VASP, 4 runs (97 to 100 atoms): 461 to 1,056 s each on 16 vCPUs (AMD EPYC, Intel Xeon).", "r²SCAN+rVV10 elastic constants in VASP, 5 runs (97 atoms): 757 to 1,805 s each on 16 vCPUs (AMD EPYC, Intel Xeon)."]}